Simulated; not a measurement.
{"formula": "LaAlWO6", "space_group": "P312", "property": "relaxed structure and formation energy", "method": {"name": "r²SCAN", "program": "dft", "known_error": "On oxides and halides in our tests, it missed measured formation enthalpies by 0.07 eV per atom and volumes by 1% on average. Its competing phases and elements may have used any of our builds. Put on one zero, their energies agreed within 0.13 meV per atom in nine of ten, but about one magnetic run in fifty ended in another state."}, "notes": ["A learned potential took the relaxation's first steps, and DFT finished it. No distortion of lower symmetry was looked for, except any that an order of spins or orbitals brings, so the crystal may be unstable against one.", "The values with spin–orbit coupling rest on a further run, with no atom moved. All the others leave it out.", "The hull is built from a list of measured and predicted phases of these elements, in the same method. Most of those were relaxed by a learned potential and then loosely by DFT, which in a few left the potential's cell as it was.", "In our tests the cohesive energies of 22 transition metals missed by 0.4 eV per atom on average, and a compound carries its elements' errors in proportion.", "The formation energy is relative to double hcp La, fcc Al, bcc W and O₂ molecules.", "Our list of phases has no other structure of this formula, so none was compared.", "In a wide-gap oxide of Ti, V, Nb, Ta, Mo or W, the gap in r²SCAN is typically 0 to 15% below the measured edge of absorption, by our tests."], "values": {"formation_energy_eV_per_atom": -3.071, "energy_above_hull_meV_per_atom": 41, "cohesive_energy_eV_per_atom": 6.69, "band_gap_eV": 3.54, "gap_is_direct": true, "least_direct_gap_eV": 3.54, "density_g_per_cm3": 6.43, "volume_Å3_per_atom": 12.8, "magnetic_order": "none", "formation_energy_with_spin_orbit_eV_per_atom": -3.065, "band_gap_with_spin_orbit_eV": 3.47, "least_direct_gap_with_spin_orbit_eV": 3.47, "dimensions_of_bonding": 3, "is_polar": false, "nearest_neighbours_Å": {"Al–O": 1.9, "W–O": 1.92, "La–O": 2.45}, "neighbours": {"La": "6 O at 2.45 Å [LaO₆ octahedron, angles 85 to 95°]", "Al": "6 O at 1.90 Å [AlO₆ octahedron, angles 80 to 97°]", "W": "6 O at 1.92 Å [WO₆ octahedron, angles 80 to 97°]", "O": "1 Al at 1.90 Å, 1 W at 1.92 Å (Al–O–W 100°) and 1 La at 2.45 Å"}, "shortest_distances_of_other_pairs_Å": {"Al–W": 2.92, "La–Al": 3.91, "La–W": 3.91}, "lowest_mixture_of_other_formulas": [{"formula": "La2W2O9", "space_group": "P2_1/c", "share_of_atoms": 0.722, "formation_energy_eV_per_atom": -3.036, "structure_is_by_analogy": true}, {"formula": "Al2O3", "space_group": "R-3c", "share_of_atoms": 0.278, "formation_energy_eV_per_atom": -3.308, "structure_is_from": "the Materials Project"}], "energy_above_that_mixture_meV_per_atom": 41}, "structure": {"cell": {"a": 5.065, "c": 5.185}, "sites": [["La", "1a", 0, 0, 0], ["Al", "1d", "1/3", "2/3", 0.5], ["W", "1f", "2/3", "1/3", 0.5], ["O", "6l", 0.002, 0.3804, 0.7057]], "relaxed_in": "r²SCAN", "before_relaxation": {"source": "a calculated one from the Alexandria database", "space_group": "P312", "cell": {"a": 5.131, "c": 5.215}, "sites": [["La", "1a", 0, 0, 0], ["Al", "1d", "1/3", "2/3", 0.5], ["W", "1f", "2/3", "1/3", 0.5], ["O", "6l", 0.0035, 0.3772, 0.7068]]}}, "notes_on_the_results": {"notes": ["Through its 6 O, La shares corners with 6 Al and 6 W. Through its 6 O, Al shares edges with 3 W, and corners with 6 La. Through its 6 O, W shares edges with 3 Al, and corners with 6 La.", "The La₂W₂O₉ in the mixture lies 4 meV per atom below a measured form, which is in space group P-1 (COD 1507758).", "No moments survive from a start with parallel spins.", "The band gap is direct, at Γ."]}, "run_times": {"relaxation_and_ground_state": ["The learned potential PET-MAD, first guess at the structure, which DFT may not use (9 atoms): 10 s on 4 vCPUs (Intel Xeon).", "r²SCAN single point, 3 runs (9 atoms): from 6 s (4×4×4 k-mesh) to 16 s (448 k-points) on 4 vCPUs (AMD EPYC), summing to 32 s.", "r²SCAN relaxation (9 atoms, 96 k-points, 5 steps): 13 s on 4 vCPUs (AMD EPYC).", "r²SCAN single point with band energies, 2 runs (9 atoms, 96 k-points): 8 s (bands at 3 k-points) and 14 s (bands at 65 k-points) on 4 vCPUs (AMD EPYC).", "r²SCAN+SOC single point with band energies (9 atoms, 4×4×4 k-mesh, bands at 10 k-points): 14 s on 4 vCPUs (AMD EPYC).", "Together these used 6.1 vCPU-minutes."]}}